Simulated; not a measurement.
{"formula": "K3Pm3ZrS8", "space_group": "R-3m", "property": "band gap", "method": {"name": "HSE06, without phonons or spin–orbit coupling", "program": "our DFT code", "known_error": "In our tests on six semiconductors with 4f electrons in the core, HSE06's gap was narrower than the measured one, mostly an edge of absorption, by 0.35 eV on average and by up to 0.6."}, "notes": ["Real 4f levels can lie within the gap, and absorb light below it.", "The remaining notes are on the crystal's structure and ground state.", "Pm is calculated as trivalent, with its 4f electrons held in the core, so their moment and levels are left out. Its PAW file is pslibrary's, regenerated with an added f projector that was set by agreement with VASP."], "structure": {"cell": {"a": 8.081, "c": 22.139}, "sites": [["K", "9d", 0.5, 0, 0.5], ["Pm", "9e", 0.5, 0, 0], ["Zr", "3a", 0, 0, 0], ["S", "6c", 0, 0, 0.2634], ["S", "18h", 0.1548, 0.8452, 0.0658]], "relaxed_in": "r²SCAN+rVV10", "starting_structure": "a calculated one from the Alexandria database"}, "values": {"band_gap_eV": 2.71, "gap_type": "direct", "valence_top_at": "Γ", "conduction_bottom_at": "Γ", "least_direct_gap_eV": 2.71}, "ground_state": {"method": "r²SCAN+rVV10", "program": "our DFT code", "energy_above_hull_meV_per_atom": 19, "band_gap_eV": 2.14, "magnetic_order_without_4f_moments": "none"}, "run_times": {"this_property": ["Our DFT code, HSE06 single point with band energies (15 atoms, 25 k-points, bands at 3 k-points): 2.1 min on 16 vCPUs (Intel Xeon)."]}}